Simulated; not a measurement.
{"formula": "C6H13N3O11P2Zn2", "space_group": "P-1", "property": "band gap", "method": {"name": "HSE06, without phonons or spin–orbit coupling, but for the values that name the coupling", "program": "dft"}, "notes": ["Coordinates of k are in the reciprocal axes of the conventional cell."], "structure": {"cell": {"a": 8.575, "b": 8.933, "c": 9.623, "alpha": 85.71, "beta": 84.21, "gamma": 74.31}, "sites": [["N", "2i", 0.0257, 0.4811, 0.2755], ["N", "2i", 0.1404, 0.664, 0.7024], ["N", "2i", 0.3654, 0.1255, 0.123], ["H", "2i", 0.0488, 0.7976, 0.8842], ["H", "2i", 0.0835, 0.5653, 0.2952], ["H", "2i", 0.161, 0.4924, 0.5532], ["H", "2i", 0.1878, 0.857, 0.0795], ["H", "2i", 0.1719, 0.3506, 0.9569], ["H", "2i", 0.2318, 0.7166, 0.66], ["H", "2i", 0.2091, 0.5092, 0.0326], ["H", "2i", 0.2511, 0.0824, 0.7923], ["H", "2i", 0.2839, 0.1127, 0.2062], ["H", "2i", 0.3387, 0.0811, 0.0353], ["H", "2i", 0.3842, 0.1657, 0.7511], ["H", "2i", 0.4015, 0.3319, 0.1841], ["H", "2i", 0.4799, 0.0573, 0.1482], ["Zn", "2i", 0.2423, 0.0147, 0.5059], ["Zn", "2i", 0.4146, 0.6153, 0.3047], ["C", "2i", 0.0394, 0.7064, 0.8208], ["C", "2i", 0.0663, 0.3851, 0.164], ["C", "2i", 0.0995, 0.5503, 0.6457], ["C", "2i", 0.1999, 0.39, 0.054], ["C", "2i", 0.3668, 0.2905, 0.0908], ["C", "2i", 0.4994, 0.7073, 0.0269], ["P", "2i", 0.0765, 0.8671, 0.2875], ["P", "2i", 0.4665, 0.2565, 0.459], ["O", "2i", 0.0737, 0.8874, 0.1229], ["O", "2i", 0.1001, 0.1155, 0.6595], ["O", "2i", 0.1483, 0.9905, 0.3365], ["O", "2i", 0.1791, 0.7012, 0.3237], ["O", "2i", 0.3469, 0.1001, 0.8276], ["O", "2i", 0.3528, 0.8158, 0.5924], ["O", "2i", 0.3634, 0.1531, 0.422], ["O", "2i", 0.3761, 0.8199, 0.0257], ["O", "2i", 0.4073, 0.4172, 0.3875], ["O", "2i", 0.4556, 0.2707, 0.6195], ["O", "2i", 0.4754, 0.4073, 0.8851]], "relaxed_in": "r²SCAN+rVV10", "starting_structure": "a measured one from the Crystallography Open Database"}, "values": {"band_gap_eV": 6.08, "gap_type": "indirect, but nearly direct", "valence_top_at": "zone-boundary point k = (0.5, 0.5, 0.5)", "conduction_bottom_at": "zone-boundary point k = (0.5, 0, 0.5)", "least_direct_gap_eV": 6.09, "least_direct_gap_at": "zone-boundary point k = (0.5, 0, 0.5)", "band_gap_with_spin_orbit_eV": 6.08}, "ground_state": {"method": "r²SCAN+rVV10", "program": "dft", "energy_above_hull_meV_per_atom": 101, "band_gap_eV": 5.04, "magnetic_order": "none"}, "notes_on_the_results": {"notes": ["Spin–orbit coupling doesn't change the gap in r²SCAN on this structure, and so is taken not to change HSE06's."], "on_the_method": {"known_error": "In our tests on 19 crystals other than halides to which it gave over 6 eV, HSE06 missed the measured gap, mostly an edge of absorption, by 0.65 eV on average, and was usually too narrow."}}, "run_times": {"this_property": ["HSE06 single point with band energies (74 atoms, 8 k-points, bands at 6 k-points): 38 s on 32 vCPUs (AMD EPYC).", "r²SCAN single point, 2 runs (74 atoms): 19 s (3×3×3 k-mesh) and 24 s (60 k-points) on 16 vCPUs.", "r²SCAN single point with band energies, 2 runs (74 atoms, 3×3×3 k-mesh): 31 s (bands at 53 k-points) and 42 s (bands at 70 k-points) on 16 vCPUs (AMD EPYC).", "r²SCAN+SOC single point with band energies (74 atoms, 3×3×3 k-mesh, with a search for the band edges over many further k-points): 73 s on 16 vCPUs (AMD EPYC).", "Together these used 71 vCPU-minutes.", "Of these, the runs added for a study of the band edges with spin–orbit coupling (methods run: r²SCAN, r²SCAN+SOC) used 50 vCPU-minutes.", "A calculation may also rest on runs that weren't added for it."]}}